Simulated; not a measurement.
{"formula": "Ti4Rh7Si6", "space_group": "Im-3m", "property": "relaxed structure and formation energy", "method": {"name": "r²SCAN", "program": "dft", "known_error": "On alloys and other crystals with few anions or none in our tests, it missed measured formation enthalpies by 0.05 eV per atom and volumes by 1.5% on average. Its competing phases and elements may have used any of our builds. Put on one zero, their energies agreed within 0.13 meV per atom in nine of ten, but about one magnetic run in fifty ended in another state."}, "notes": ["A learned potential took the relaxation's first steps, and DFT finished it. No distortion of lower symmetry was looked for, except any that an order of spins or orbitals brings, so the crystal may be unstable against one.", "The hull is built from a list of measured and predicted phases of these elements, in the same method. Most of those were relaxed by a learned potential and then loosely by DFT, which in a few left the potential's cell as it was.", "In our tests the cohesive energies of 22 transition metals missed by 0.4 eV per atom on average, and a compound carries its elements' errors in proportion.", "The states at the Fermi level are averaged over about 0.1 eV.", "A label such as Rh1 counts that element's sites, in the structure's order.", "The formation energy is relative to ω-Ti (lower in r²SCAN than its usual form), fcc Rh and diamond Si.", "Our list of phases has no other structure of this formula, so none was compared."], "structure": {"cell": {"a": 7.834}, "sites": [["Ti", "8c", 0.25, 0.25, 0.25], ["Rh", "2a", 0, 0, 0], ["Rh", "12d", 0.25, 0, 0.5], ["Si", "12e", 0.3159, 0, 0]], "relaxed_in": "r²SCAN", "before_relaxation": {"source": "a calculated one from the Alexandria database", "space_group": "Im-3m", "cell": {"a": 7.881}, "sites": [["Ti", "8c", 0.25, 0.25, 0.25], ["Rh", "2a", 0, 0, 0], ["Rh", "12d", 0.25, 0, 0.5], ["Si", "12e", 0.3145, 0, 0]]}}, "values": {"formation_energy_eV_per_atom": -0.93, "energy_above_hull_meV_per_atom": 47, "cohesive_energy_eV_per_atom": 5.92, "band_gap_eV": 0.0, "states_at_fermi_level_per_eV_per_atom": 0.34, "unenhanced_sommerfeld_coefficient_mJ_per_K2_per_mol_of_atoms": 0.8, "density_g_per_cm3": 7.46, "volume_Å3_per_atom": 14.14, "magnetic_order": "none", "dimensions_of_bonding": 3, "is_polar": false, "nearest_neighbours_Å": {"Rh–Si": 2.43, "Ti–Rh": 2.77}, "neighbours": {"Ti": "6 Rh at 2.77 Å and 6 Si at 2.82 Å [distorted cuboctahedron]", "Rh1": "6 Si at 2.48 Å [octahedron]", "Rh2": "4 Si at 2.43 Å, 4 Ti at 2.77 Å and 4 Rh at 2.77 Å [cuboctahedron]", "Si": "5 Rh (4 at 2.43 and 1 at 2.48 Å) and 4 Ti at 2.82 Å"}, "shortest_distances_of_other_pairs_Å": {"Si–Si": 2.88, "Ti–Ti": 3.92}, "lowest_mixture_of_other_formulas": [{"formula": "TiRhSi", "space_group": "Pnma", "share_of_atoms": 0.706, "formation_energy_eV_per_atom": -1.026, "structure_is_from": "the Materials Project"}, {"formula": "Rh3Si2", "space_group": "P-3m1", "share_of_atoms": 0.294, "formation_energy_eV_per_atom": -0.858, "structure_is_from": "the Materials Project"}], "energy_above_that_mixture_meV_per_atom": 47}, "notes_on_the_results": {"notes": ["No lower state came from starting with parallel spins."]}, "run_times": {"relaxation_and_ground_state": ["The learned potential PET-MAD, first guess at the structure, which DFT may not use (17 atoms): 14 s on 4 vCPUs (AMD EPYC).", "r²SCAN single point, 5 runs (17 atoms): from 5 s (6×6×6 k-mesh, light settings) to 14 s (6×6×6 k-mesh, spin-polarised, light settings) on 4 vCPUs (AMD EPYC), summing to 50 s.", "r²SCAN relaxation (17 atoms, 6×6×6 k-mesh, 4 steps): 7 s on 16 vCPUs (AMD EPYC).", "r²SCAN single point with band energies (17 atoms, 6×6×6 k-mesh, bands at 50 k-points): 6 s on 16 vCPUs (AMD EPYC).", "Together these used 7.7 vCPU-minutes."]}}